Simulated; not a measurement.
{"formula": "NiIr3", "space_group": "Cmmm", "property": "plasma frequency and Fermi velocity", "method": {"name": "r²SCAN", "program": "The DFT code and BoltzTraP2 26.3.1", "known_error": "In our tests on 28 metals, its plasma frequencies missed the measured ones by 13% in the median and were mostly too high, most of all in the magnets Fe and FeSn, at 1.7 and 2.6 times the measured."}, "notes": ["BoltzTraP2 interpolated the bands from 1458 irreducible k-points. The sums over the Fermi surface are at 300 K, without spin–orbit coupling. The plasma frequency is Drude's, unscreened. All electrons are taken to have one mean free path λ, which isn't calculated. Correlations that make electrons heavier are left out.", "These are the figures of the magnetic order that is given, and can change much with that order.", "The remaining notes are on the crystal's structure and ground state.", "r²SCAN can give a metal moments that are too large, or that the real one lacks, and can choose the wrong order."], "values": {"plasma_frequency_eV": 7.78, "rms_fermi_velocity_1e5_m_per_s": 5.84, "resistivity_times_mean_free_path_1e-16_ohm_m2": 5.34, "lowest_plasma_frequency_eV": 7.33, "highest_plasma_frequency_eV": 8.59, "resistivity_times_mean_free_path_along_best_axis_1e-16_ohm_m2": 4.72, "resistivity_times_mean_free_path_along_worst_axis_1e-16_ohm_m2": 5.87, "spin_polarisation_of_current_percent": 0}, "structure": {"cell": {"a": 5.33, "b": 7.597, "c": 2.683}, "sites": [["Ni", "2a", 0, 0, 0], ["Ir", "2b", 0.5, 0, 0], ["Ir", "4f", 0.25, 0.25, 0.5]], "relaxed_in": "r²SCAN", "starting_structure": "a calculated one from the Alexandria database"}, "ground_state": {"method": "r²SCAN", "program": "dft", "energy_above_hull_meV_per_atom": 51, "magnetic_order": "ferromagnetic"}, "notes_on_the_results": {"notes": ["The plasma frequency is 8.59 eV along c, 7.37 along b and 7.33 along a, with a root mean square of 7.78.", "The resistivity times λ is 4.72 × 10⁻¹⁶ Ω m² along c, 5.58 along a and 5.87 along b, with a harmonic mean of 5.34.", "The mean plasma frequency is 5.51 eV for the majority spin and 5.50 eV for the minority spin, which add in squares. In these sums the two spins have 0.34 and 0.58 states per eV and atom, with root-mean-square velocities of 6.82 and 5.19 × 10⁵ m/s. With one relaxation time, the current's spin polarisation is 0%.", "The remaining notes are on the crystal's structure and ground state.", "Another structure of this formula, one from the Materials Project in space group I4/mmm, lies 32 meV per atom below the crystal."]}, "run_times": {"this_property": ["r²SCAN single point with band energies, 6 runs (4 atoms, 3,920 k-points, spin-polarised): from 11 s (bands at 729 k-points) to 25 s (bands at 230 k-points) on 16 vCPUs, summing to 98 s.", "BoltzTraP2, band interpolation and Boltzmann transport, 3 runs (4 atoms): from 33 s (19 bands, 230 irreducible k-points) to 55 s (21 bands, 1,458 irreducible k-points) on 4 vCPUs (AMD EPYC), summing to 2.1 min.", "Together these used 35 vCPU-minutes."]}}